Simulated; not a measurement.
{"formula": "LiTl2Rh3F12", "space_group": "R-3m", "property": "orbital make-up of the electronic states", "method": {"name": "r²SCAN, with Löwdin's projections of the states", "program": "our DFT code", "known_error": "In our tests on 61 crystals, our DFT code and VASP agreed within 0.05 eV on a centre and 1 point on a share nine times in ten, but another choice of orbitals often changes a share by 10 to 60% of itself, and typically moves a centre by 0.1 eV, or by 0.3 for an early metal's d and 0.7 for a metal's p."}, "notes": ["Our DFT code projects the states on free atoms' orbitals, made orthogonal by Löwdin's method, and our own script averages over energy, so counts and shares are approximate.", "A shell's centre is the mean energy of the middle 80% of its filled states, over all its element's atoms, and its marks are the means around their 10% and 90% points. Its count includes its share of the bonds, so a formally empty shell has one too.", "What a shell has below the lowest energy that is counted, as in the 2s bands of N, O and F, is left out, so its count can be short.", "Energies are from the valence-band top, and states are counted down to −12 eV, or −17 for Tl 6s. A shell may have gaps between its marks, so its centre is a mean and needn't be a level. Weight in a distant band can pull a mark far out, and the centre too.", "The shares of the highest filled and the lowest empty state are means over any states that are degenerate with them. Those within 0.3 eV can differ, since a flatter band nearby can outweigh that state.", "The rest of the states lies in shells that aren't named, such as most elements' outer s, or in no orbital, as between the atoms. Most metals' empty p shells aren't projected on, so their neighbours' counts and shares take in part of that weight.", "These states are calculated without spin–orbit coupling, which would split Tl 6p.", "The remaining notes are on the crystal's structure and ground state.", "In our tests on compounds of Rh, Ir, Pd, Pt or Au with oxygen or a halogen, the gap in r²SCAN was typically 30 to 50% narrower than HSE06's, which may itself be too wide."], "structure": {"cell": {"a": 7.2, "c": 18.019}, "sites": [["Li", "3a", 0, 0, 0], ["Tl", "6c", 0, 0, 0.3493], ["Rh", "9d", 0.5, 0, 0.5], ["F", "18h", 0.1366, 0.8634, 0.1938], ["F", "18h", 0.1361, 0.8639, 0.9401]], "relaxed_in": "r²SCAN", "starting_structure": "a calculated one from the Alexandria database"}, "values": {"filled_shells": {"Tl 6s": {"electrons_per_atom": 1.9, "centre_eV": -3.25, "lower_mark_eV": -5.5, "upper_mark_eV": -2.2}, "Tl 6p": {"electrons_per_atom": 0.3, "centre_eV": -3.75, "lower_mark_eV": -6.1, "upper_mark_eV": -0.4}, "Rh 4d": {"electrons_per_atom": 7.1, "centre_eV": -2.12, "lower_mark_eV": -6.7, "upper_mark_eV": -0.2}, "F 2p": {"electrons_per_atom": 5.6, "centre_eV": -4.49, "lower_mark_eV": -6.8, "upper_mark_eV": -2.1}}, "shares_within_0.3_eV_of_the_valence_band_top_percent": {"Rh 4d": 69, "F 2p": 28, "Tl 6p": 1, "Tl 6s": 1, "the rest": 1}, "shares_within_0.3_eV_of_the_conduction_band_bottom_percent": {"Rh 4d": 71, "F 2p": 21, "Tl 6p": 1, "the rest": 7}, "shares_of_the_highest_filled_state_percent": {"Rh 4d": 68, "F 2p": 29, "Tl 6s": 1, "the rest": 2}, "shares_of_the_lowest_empty_state_percent": {"Rh 4d": 72, "F 2p": 21, "the rest": 7}}, "ground_state": {"method": "r²SCAN", "program": "our DFT code", "energy_above_hull_meV_per_atom": 18, "magnetic_order": "none"}, "run_times": {"this_property": ["Our DFT code, r²SCAN single point with density of states (18 atoms, 5×5×5 k-mesh, 10×10×10 k-mesh for the density of states): 27 s on 16 vCPUs (Intel Xeon)."]}}